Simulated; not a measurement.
{"formula": "RaCl2·2H2O", "space_group": "P2_1/c", "property": "electric field gradients and quadrupole couplings", "method": {"name": "r²SCAN", "program": "dft", "known_error": "In our tests on 74 crystals, 83 quadrupole couplings of various elements lay typically 10% from the measured ones, and within 25% four times in five, though small ones can be far off."}, "notes": ["The gradients are for atoms at rest. Vzz is the tensor's principal value of largest size. A coupling is the size of eQVzz/h, for the isotope's tabulated quadrupole moment Q (Stone, IAEA, INDC(NDS)-0833, 2021). A site's number counts its element's sites in the structure's order.", "We haven't compared a gradient at Ra with measurement, so the known error doesn't cover it.", "Our tests had no ²H. Where water or a CH₃, NH₃ or NH₄ group turns, a measured coupling is an average, and can be far smaller.", "The values leave out spin–orbit coupling.", "The remaining notes are on the crystal's structure and ground state.", "Nearly all the compounds of Ra from which the hull is built are copies of like elements' compounds, so a missing competing phase is likelier than usual.", "The gap in r²SCAN is typically 20 to 30% too narrow, by our tests."], "caution": "Some of these results are doubtful; see the notes after them.", "structure": {"cell": {"a": 6.863, "b": 11.072, "c": 9.882, "beta": 132.57}, "sites": [["Ra", "4e", 0.1028, 0.2132, 0.1484], ["O", "4e", 0.3124, 0.1459, 0.516], ["O", "4e", 0.4448, 0.6383, 0.5614], ["H", "4e", 0.2496, 0.0638, 0.5006], ["H", "4e", 0.4378, 0.6229, 0.4606], ["H", "4e", 0.511, 0.0606, 0.8765], ["H", "4e", 0.5052, 0.1362, 0.6055], ["Cl", "4e", 0.0804, 0.5813, 0.7136], ["Cl", "4e", 0.3375, 0.6029, 0.2033]], "relaxed_in": "r²SCAN", "starting_structure": "a guess, made by putting other elements into another crystal's structure, with its cell estimated from like compounds, by learned potentials and a fit to DFT's volumes"}, "values": {"sites": {"Ra": {"Vzz_1e21_V_per_m2": -11.6, "asymmetry": 0.89}, "O1": {"Vzz_1e21_V_per_m2": -13.7, "asymmetry": 0.82, "isotope": "17O", "quadrupole_coupling_size_MHz": 8.48, "highest_NQR_line_MHz": 2.31}, "O2": {"Vzz_1e21_V_per_m2": -13.5, "asymmetry": 0.85, "isotope": "17O", "quadrupole_coupling_size_MHz": 8.38, "highest_NQR_line_MHz": 2.27}, "H1": {"Vzz_1e21_V_per_m2": 3.94, "asymmetry": 0.11, "isotope": "2H", "quadrupole_coupling_size_MHz": 0.272, "highest_NQR_line_MHz": 0.211}, "H2": {"Vzz_1e21_V_per_m2": 3.55, "asymmetry": 0.12, "isotope": "2H", "quadrupole_coupling_size_MHz": 0.245, "highest_NQR_line_MHz": 0.192}, "H3": {"Vzz_1e21_V_per_m2": 3.64, "asymmetry": 0.12, "isotope": "2H", "quadrupole_coupling_size_MHz": 0.252, "highest_NQR_line_MHz": 0.196}, "H4": {"Vzz_1e21_V_per_m2": 3.55, "asymmetry": 0.12, "isotope": "2H", "quadrupole_coupling_size_MHz": 0.246, "highest_NQR_line_MHz": 0.191}, "Cl1": {"Vzz_1e21_V_per_m2": 1.04, "asymmetry": 0.85, "Vzz_axis": "at 61° to the line to its nearest atom, an H", "isotope": "35Cl", "quadrupole_coupling_size_MHz": 2.05, "highest_NQR_line_MHz": 1.14}, "Cl2": {"Vzz_1e21_V_per_m2": 2.4, "asymmetry": 0.4, "Vzz_axis": "at 35° to the line to its nearest atom, an H", "isotope": "35Cl", "quadrupole_coupling_size_MHz": 4.75, "highest_NQR_line_MHz": 2.43}}}, "ground_state": {"method": "r²SCAN", "program": "dft", "energy_above_hull_meV_per_atom": 0, "magnetic_order": "none"}, "notes_on_the_results": {"notes": ["By Löwdin's projections, Cl1's p orbital along the axis of Vzz holds 1.84 electrons, and the two across it 1.86 each on average; Cl2's p orbital along the axis of Vzz holds 1.82 electrons, and the two across it 1.87 each on average. These counts move charge from anions to cations, so they compare only between sites with like neighbours, and to about 0.03 electron. In our tests an imbalance of under 0.2 electron followed the gradient poorly.", "Where the asymmetry is near 1, Vzz's sign and axis say little."]}, "run_times": {"this_property": ["r²SCAN single point with electric field gradients (36 atoms, 72 k-points): 26 s on 16 vCPUs (Intel Xeon).", "r²SCAN single point (36 atoms, 72 k-points): 39 s on 16 vCPUs (Intel Xeon).", "Together these used 17 vCPU-minutes."]}}